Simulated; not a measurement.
{"material": "amorphous Sn₀.₆Hf₀.₄O₂ on 4H-SiC", "family": "amorphous insulators on GaN and silicon carbide", "design": {"channel": "4H-SiC", "host": "Sn", "guest": "Hf", "share": 0.4, "nitrogen": 0}, "what": "one periodic stack of amorphous Sn₀.₆Hf₀.₄O₂ and 4H-SiC(0001), with two interfaces", "formula": "Hf13Sn20C120H24O78Si120", "method": "Quenched from the melt with the learned potential PET-MAD, and partly relaxed in r²SCAN with the channel's inner planes held. The barriers use this stack's line-up, HSE06 edges for the channel, and dielectric-dependent PBE0 edges for the vibrating glass. The channel is two mirrored halves, whose backs are capped with hydrogen and face each other across a gap.", "check_against_measurements": {"summary": "Barriers for holes were compared with 18 photoemission values from three groups, mostly of simple oxides on GaN. A change of insulator within one group's values was 0.63 eV off, against 1.03 eV for predicting no change, but among the metal oxides alone it was hardly better than predicting no change. Barriers for electrons failed the same check (1.6 eV off, no better than no change), and oxynitrides, the interface's own dipole and the other properties are unchecked.", "properties": {"barrier for holes": {"bar": "missed, with an error in a change of 0.63 eV, where 0.5 was allowed and predicting no change gives 1.03", "least_change_taken_as_resolved": "0.65 eV"}}, "failed": {"barrier for electrons": "an error in a change of 1.63 eV, against a bar of 0.50 and 1.60 for predicting no change"}}, "known_limit": "Against 12 measured cases on GaN and SiC, ten of this method's conduction edges were within about 0.8 eV, as often high as low. MgO's was about 3 eV too low, and that of an oxide of Al and Ti 1.5 eV too high. So a change in the barrier for electrons between insulators was no better than predicting none.", "caveats": ["By our own rule, a cell is partly crystallised if its cations' strongest Bragg peak is over half a perfect crystal's. Glassy ones have 0.15 to 0.4 of it, and some lie between.", "The hybrid's gaps of these glasses can miss those of real films by about 2 eV either way. Silica's is 9.9 eV against a measured 8.9 (Afanas'ev and Stesmans, 2000), and MgO's barriers on GaN are 2.3 eV for holes and 0.1 for electrons, against a measured 1.2 and 2.8 (Supardan and colleagues, 2019)."], "quench_ps": 13.8, "partly_crystallised": false, "strongest_bragg_peak_of_the_cations": 0.411, "barriers_ev": {"electrons": -0.437, "holes": 1.454}, "r2scan_gap_at_one_k_point_ev": 0.03, "largest_force_left_ev_angstrom": 0.037, "structure_from_learned_potential": {"lattice_angstrom": [[9.228, 5.328, 0.0], [-9.228, 5.328, 0.0], [0.0, 0.0, 45.449]], "sites_fractional": [["Si", 0.0001, 0.5005, 0.6034], ["Si", 0.1589, 0.8342, 0.6041], ["Si", 0.9937, 0.9992, 0.6029], ["Si", 0.1651, 0.3346, 0.6015], ["Si", 0.332, 0.6694, 0.6044], ["Si", 0.3284, 0.1674, 0.6029], ["Si", 0.4947, 0.5032, 0.604], ["Si", 0.6629, 0.8346, 0.6035], ["Si", 0.4976, 0.0043, 0.6042], ["Si", 0.662, 0.3323, 0.6033], ["Si", 0.8265, 0.6636, 0.6047], ["Si", 0.8325, 0.1712, 0.6039], ["C", 0.1656, 0.6697, 0.5899], ["C", 0.3295, 0.001, 0.5895], ["C", 0.1631, 0.1656, 0.5884], ["C", 0.3315, 0.5031, 0.5886], ["C", 0.4971, 0.8368, 0.5895], ["C", 0.4964, 0.3355, 0.5896], ["C", 0.6628, 0.6666, 0.5895], ["C", 0.8291, 0.0021, 0.5894], ["C", 0.6644, 0.1685, 0.5891], ["C", 0.8301, 0.499, 0.5898], ["C", 0.9921, 0.8309, 0.5891], ["C", 0.9986, 0.3343, 0.5883], ["Si", 0.1668, 0.6674, 0.5484], ["Si", 0.3326, 0.9999, 0.5482], ["Si", 0.1661, 0.1661, 0.5476], ["Si", 0.3334, 0.501, 0.5478], ["Si", 0.4993, 0.8341, 0.5483], ["Si", 0.4994, 0.3338, 0.5481], ["Si", 0.666, 0.6665, 0.5482], ["Si", 0.8324, 0.0004, 0.5481], ["Si", 0.6663, 0.1669, 0.548], ["Si", 0.8327, 0.4999, 0.5483], ["Si", 0.9982, 0.8324, 0.5481], ["Si", 0.9995, 0.3334, 0.5476], ["C", 0.1667, 0.5, 0.5338], ["C", 0.3333, 0.8333, 0.5338], ["C", 0.1667, 1.0, 0.5338], ["C", 0.3333, 0.3333, 0.5338], ["C", 0.5, 0.6667, 0.5338], ["C", 0.5, 0.1667, 0.5338], ["C", 0.6667, 0.5, 0.5338], ["C", 0.8333, 0.8333, 0.5338], ["C", 0.6667, 1.0, 0.5338], ["C", 0.8333, 0.3333, 0.5338], ["C", 0.0, 0.6667, 0.5338], ["C", 0.0, 0.1667, 0.5338], ["Si", 0.1667, 0.5, 0.4922], ["Si", 0.3333, 0.8333, 0.4922], ["Si", 0.1667, 1.0, 0.4922], ["Si", 0.3333, 0.3333, 0.4922], ["Si", 0.5, 0.6667, 0.4922], ["Si", 0.5, 0.1667, 0.4922], ["Si", 0.6667, 0.5, 0.4922], ["Si", 0.8333, 0.8333, 0.4922], ["Si", 0.6667, 1.0, 0.4922], ["Si", 0.8333, 0.3333, 0.4922], ["Si", 0.0, 0.6667, 0.4922], ["Si", 0.0, 0.1667, 0.4922], ["C", 0.1667, 0.6667, 0.4783], ["C", 0.3333, 0.0, 0.4783], ["C", 0.1667, 0.1667, 0.4783], ["C", 0.3333, 0.5, 0.4783], ["C", 0.5, 0.8333, 0.4783], ["C", 0.5, 0.3333, 0.4783], ["C", 0.6667, 0.6667, 0.4783], ["C", 0.8333, 0.0, 0.4783], ["C", 0.6667, 0.1667, 0.4783], ["C", 0.8333, 0.5, 0.4783], ["C", 0.0, 0.8333, 0.4783], ["C", 0.0, 0.3333, 0.4783], ["Si", 0.1667, 0.6667, 0.4368], ["Si", 0.3333, 0.0, 0.4368], ["Si", 0.1667, 0.1667, 0.4368], ["Si", 0.3333, 0.5, 0.4368], ["Si", 0.5, 0.8333, 0.4368], ["Si", 0.5, 0.3333, 0.4368], ["Si", 0.6667, 0.6667, 0.4368], ["Si", 0.8333, 0.0, 0.4368], ["Si", 0.6667, 0.1667, 0.4368], ["Si", 0.8333, 0.5, 0.4368], ["Si", 0.0, 0.8333, 0.4368], ["Si", 0.0, 0.3333, 0.4368], ["C", 1.0, 0.5, 0.423], ["C", 0.1667, 0.8333, 0.423], ["C", 0.0, 0.0, 0.423], ["C", 0.1667, 0.3333, 0.423], ["C", 0.3333, 0.6667, 0.423], ["C", 0.3333, 0.1667, 0.423], ["C", 0.5, 0.5, 0.423], ["C", 0.6667, 0.8333, 0.423], ["C", 0.5, 1.0, 0.423], ["C", 0.6667, 0.3333, 0.423], ["C", 0.8333, 0.6667, 0.423], ["C", 0.8333, 0.1667, 0.423], ["Si", 1.0, 0.5, 0.3814], ["Si", 0.1667, 0.8333, 0.3814], ["Si", 0.0, 0.0, 0.3814], ["Si", 0.1667, 0.3333, 0.3814], ["Si", 0.3333, 0.6667, 0.3814], ["Si", 0.3333, 0.1667, 0.3814], ["Si", 0.5, 0.5, 0.3814], ["Si", 0.6667, 0.8333, 0.3814], ["Si", 0.5, 1.0, 0.3814], ["Si", 0.6667, 0.3333, 0.3814], ["Si", 0.8333, 0.6667, 0.3814], ["Si", 0.8333, 0.1667, 0.3814], ["C", 0.1667, 0.6667, 0.3675], ["C", 0.3333, 0.0, 0.3675], ["C", 0.1667, 0.1667, 0.3675], ["C", 0.3333, 0.5, 0.3675], ["C", 0.5, 0.8333, 0.3675], ["C", 0.5, 0.3333, 0.3675], ["C", 0.6667, 0.6667, 0.3675], ["C", 0.8333, 0.0, 0.3675], ["C", 0.6667, 0.1667, 0.3675], ["C", 0.8333, 0.5, 0.3675], ["C", 0.0, 0.8333, 0.3675], ["C", 0.0, 0.3333, 0.3675], ["H", 0.1667, 0.6667, 0.3439], ["H", 0.3333, 0.0, 0.3439], ["H", 0.1667, 0.1667, 0.3439], ["H", 0.3333, 0.5, 0.3439], ["H", 0.5, 0.8333, 0.3439], ["H", 0.5, 0.3333, 0.3439], ["H", 0.6667, 0.6667, 0.3439], ["H", 0.8333, 0.0, 0.3439], ["H", 0.6667, 0.1667, 0.3439], ["H", 0.8333, 0.5, 0.3439], ["H", 0.0, 0.8333, 0.3439], ["H", 0.0, 0.3333, 0.3439], ["Si", 0.0028, 0.5024, 0.0003], ["Si", 0.1678, 0.8359, 0.9994], ["Si", 0.0048, 0.0024, 0.9991], ["Si", 0.1677, 0.336, 0.0004], ["Si", 0.3358, 0.6716, 0.9998], ["Si", 0.3348, 0.1713, 0.9994], ["Si", 0.5017, 0.5046, 0.9995], ["Si", 0.6667, 0.8357, 0.9996], ["Si", 0.5027, 0.0053, 0.0003], ["Si", 0.6669, 0.3372, 0.9991], ["Si", 0.8361, 0.6713, 0.0002], ["Si", 0.8349, 0.1702, 0.9998], ["C", 0.1696, 0.6702, 0.0138], ["C", 0.3346, 0.0037, 0.0134], ["C", 0.1672, 0.1694, 0.0139], ["C", 0.3347, 0.5034, 0.0135], ["C", 0.5019, 0.8369, 0.0139], ["C", 0.5008, 0.3379, 0.0136], ["C", 0.6681, 0.6697, 0.0135], ["C", 0.8351, 0.0012, 0.0126], ["C", 0.6685, 0.1712, 0.0139], ["C", 0.8349, 0.5038, 0.0134], ["C", 0.0016, 0.836, 0.0141], ["C", 0.0019, 0.3351, 0.0145], ["Si", 0.1673, 0.6674, 0.0552], ["Si", 0.3335, 0.0007, 0.0549], ["Si", 0.1665, 0.1669, 0.0552], ["Si", 0.3334, 0.5004, 0.0552], ["Si", 0.5003, 0.8339, 0.0553], ["Si", 0.5001, 0.3341, 0.055], ["Si", 0.6669, 0.6671, 0.0552], ["Si", 0.8337, 0.0001, 0.0548], ["Si", 0.667, 0.1677, 0.0551], ["Si", 0.8335, 0.5006, 0.055], ["Si", 0.0003, 0.8338, 0.0553], ["Si", 0.0003, 0.3334, 0.0554], ["C", 0.1667, 0.5, 0.0691], ["C", 0.3333, 0.8333, 0.0691], ["C", 0.1667, 1.0, 0.0691], ["C", 0.3333, 0.3333, 0.0691], ["C", 0.5, 0.6667, 0.0691], ["C", 0.5, 0.1667, 0.0691], ["C", 0.6667, 0.5, 0.0691], ["C", 0.8333, 0.8333, 0.0691], ["C", 0.6667, 1.0, 0.0691], ["C", 0.8333, 0.3333, 0.0691], ["C", 0.0, 0.6667, 0.0691], ["C", 0.0, 0.1667, 0.0691], ["Si", 0.1667, 0.5, 0.1108], ["Si", 0.3333, 0.8333, 0.1108], ["Si", 0.1667, 1.0, 0.1108], ["Si", 0.3333, 0.3333, 0.1108], ["Si", 0.5, 0.6667, 0.1108], ["Si", 0.5, 0.1667, 0.1108], ["Si", 0.6667, 0.5, 0.1108], ["Si", 0.8333, 0.8333, 0.1108], ["Si", 0.6667, 1.0, 0.1108], ["Si", 0.8333, 0.3333, 0.1108], ["Si", 0.0, 0.6667, 0.1108], ["Si", 0.0, 0.1667, 0.1108], ["C", 0.1667, 0.6667, 0.1247], ["C", 0.3333, 0.0, 0.1247], ["C", 0.1667, 0.1667, 0.1247], ["C", 0.3333, 0.5, 0.1247], ["C", 0.5, 0.8333, 0.1247], ["C", 0.5, 0.3333, 0.1247], ["C", 0.6667, 0.6667, 0.1247], ["C", 0.8333, 0.0, 0.1247], ["C", 0.6667, 0.1667, 0.1247], ["C", 0.8333, 0.5, 0.1247], ["C", 0.0, 0.8333, 0.1247], ["C", 0.0, 0.3333, 0.1247], ["Si", 0.1667, 0.6667, 0.1662], ["Si", 0.3333, 0.0, 0.1662], ["Si", 0.1667, 0.1667, 0.1662], ["Si", 0.3333, 0.5, 0.1662], ["Si", 0.5, 0.8333, 0.1662], ["Si", 0.5, 0.3333, 0.1662], ["Si", 0.6667, 0.6667, 0.1662], ["Si", 0.8333, 0.0, 0.1662], ["Si", 0.6667, 0.1667, 0.1662], ["Si", 0.8333, 0.5, 0.1662], ["Si", 0.0, 0.8333, 0.1662], ["Si", 0.0, 0.3333, 0.1662], ["C", 1.0, 0.5, 0.1799], ["C", 0.1667, 0.8333, 0.1799], ["C", 0.0, 0.0, 0.1799], ["C", 0.1667, 0.3333, 0.1799], ["C", 0.3333, 0.6667, 0.1799], ["C", 0.3333, 0.1667, 0.1799], ["C", 0.5, 0.5, 0.1799], ["C", 0.6667, 0.8333, 0.1799], ["C", 0.5, 1.0, 0.1799], ["C", 0.6667, 0.3333, 0.1799], ["C", 0.8333, 0.6667, 0.1799], ["C", 0.8333, 0.1667, 0.1799], ["Si", 1.0, 0.5, 0.2216], ["Si", 0.1667, 0.8333, 0.2216], ["Si", 0.0, 0.0, 0.2216], ["Si", 0.1667, 0.3333, 0.2216], ["Si", 0.3333, 0.6667, 0.2216], ["Si", 0.3333, 0.1667, 0.2216], ["Si", 0.5, 0.5, 0.2216], ["Si", 0.6667, 0.8333, 0.2216], ["Si", 0.5, 1.0, 0.2216], ["Si", 0.6667, 0.3333, 0.2216], ["Si", 0.8333, 0.6667, 0.2216], ["Si", 0.8333, 0.1667, 0.2216], ["C", 0.1667, 0.6667, 0.2355], ["C", 0.3333, 0.0, 0.2355], ["C", 0.1667, 0.1667, 0.2355], ["C", 0.3333, 0.5, 0.2355], ["C", 0.5, 0.8333, 0.2355], ["C", 0.5, 0.3333, 0.2355], ["C", 0.6667, 0.6667, 0.2355], ["C", 0.8333, 0.0, 0.2355], ["C", 0.6667, 0.1667, 0.2355], ["C", 0.8333, 0.5, 0.2355], ["C", 0.0, 0.8333, 0.2355], ["C", 0.0, 0.3333, 0.2355], ["H", 0.1667, 0.6667, 0.259], ["H", 0.3333, 0.0, 0.259], ["H", 0.1667, 0.1667, 0.259], ["H", 0.3333, 0.5, 0.259], ["H", 0.5, 0.8333, 0.259], ["H", 0.5, 0.3333, 0.259], ["H", 0.6667, 0.6667, 0.259], ["H", 0.8333, 0.0, 0.259], ["H", 0.6667, 0.1667, 0.259], ["H", 0.8333, 0.5, 0.259], ["H", 0.0, 0.8333, 0.259], ["H", 0.0, 0.3333, 0.259], ["O", 0.2867, 0.9812, 0.7397], ["Sn", 0.83, 0.811, 0.7226], ["O", 0.2916, 0.9909, 0.6837], ["Sn", 0.4781, 0.1499, 0.6687], ["O", 0.2443, 0.255, 0.7437], ["Sn", 0.3057, 0.357, 0.6684], ["O", 0.1586, 0.4935, 0.9143], ["O", 0.3468, 0.6716, 0.6398], ["O", 0.3253, 0.1314, 0.8557], ["O", 0.5633, 0.6158, 0.854], ["O", 0.5709, 0.1527, 0.7993], ["O", 0.8426, 0.433, 0.6891], ["Sn", 0.0039, 0.3242, 0.8436], ["O", 0.7102, 0.8752, 0.7933], ["O", 0.3246, 0.1717, 0.6393], ["O", 0.3578, 0.3472, 0.8126], ["Sn", 0.6573, 0.1685, 0.8387], ["Sn", 0.1128, 0.9757, 0.6661], ["O", 0.3407, 0.8277, 0.9089], ["O", 0.495, 0.3419, 0.6848], ["O", 0.3493, 0.6769, 0.9634], ["O", 0.512, 0.9797, 0.8571], ["O", 0.0238, 0.0022, 0.9631], ["O", 0.9953, 0.9108, 0.8215], ["O", 0.1628, 0.1669, 0.6881], ["O", 0.7008, 0.8587, 0.6972], ["O", 0.0774, 0.1457, 0.7921], ["O", 0.65, 0.9445, 0.9053], ["Hf", 0.8504, 0.0352, 0.8905], ["O", 0.6382, 0.3393, 0.8501], ["O", 0.4847, 0.5058, 0.6402], ["O", 0.9597, 0.8164, 0.7599], ["O", 0.6428, 0.7004, 0.747], ["O", 0.066, 0.662, 0.798], ["Hf", 0.563, 0.4582, 0.832], ["O", 0.6475, 0.3249, 0.6398], ["O", 0.6497, 0.5167, 0.9099], ["O", 0.1746, 0.3413, 0.9635], ["O", 0.6538, 0.8273, 0.9628], ["O", 0.0612, 0.3559, 0.7538], ["Hf", 0.1409, 0.031, 0.7549], ["O", 0.8368, 0.6881, 0.9636], ["O", 0.8098, 0.6488, 0.6403], ["O", 0.0383, 0.516, 0.8561], ["O", 0.0047, 0.6763, 0.9102], ["O", 0.0061, 0.5002, 0.6384], ["Sn", 0.652, 0.011, 0.7094], ["O", 0.2823, 0.0736, 0.7886], ["Sn", 0.5265, 0.7707, 0.7715], ["Sn", 0.9256, 0.7246, 0.7996], ["Sn", 0.4976, 0.861, 0.9377], ["O", 0.5082, 0.0075, 0.9646], ["O", 0.5762, 0.1462, 0.7063], ["Sn", 0.2142, 0.669, 0.825], ["O", 0.8266, 0.197, 0.8703], ["O", 0.3252, 0.3423, 0.9129], ["O", 0.4948, 0.1509, 0.9072], ["Hf", 0.3502, 0.998, 0.8812], ["O", 0.3903, 0.7711, 0.8003], ["O", 0.5578, 0.9562, 0.7501], ["O", 0.162, 0.4522, 0.8144], ["O", 0.0063, 0.4944, 0.9653], ["Hf", 0.869, 0.0097, 0.8158], ["O", 0.3999, 0.544, 0.763], ["O", 0.8289, 0.3561, 0.9133], ["O", 0.8419, 0.1777, 0.9645], ["O", 0.7534, 0.9177, 0.8534], ["O", 0.5294, 0.3247, 0.751], ["Sn", 0.2176, 0.3711, 0.7794], ["O", 0.0108, 0.1804, 0.9165], ["Hf", 0.5045, 0.7195, 0.6693], ["O", 0.3286, 0.1805, 0.9642], ["O", 0.7237, 0.5774, 0.8054], ["Hf", 0.5131, 0.4839, 0.7317], ["Hf", 0.9661, 0.3377, 0.9365], ["O", 0.9562, 0.0283, 0.7363], ["Sn", 0.9404, 0.3433, 0.6686], ["O", 0.1663, 0.3334, 0.6367], ["Hf", 0.1502, 0.6546, 0.8901], ["Sn", 0.2057, 0.1309, 0.8245], ["Sn", 0.239, 0.8055, 0.7086], ["Hf", 0.1885, 0.1638, 0.933], ["O", 0.8348, 0.1839, 0.6391], ["O", 0.0047, 0.8467, 0.6996], ["O", 0.1718, 0.997, 0.9103], ["Sn", 0.7181, 0.4935, 0.6708], ["O", 0.5004, 0.6795, 0.9136], ["O", 0.5019, 0.0204, 0.6396], ["O", 0.8571, 0.1749, 0.7006], ["O", 0.2001, 0.8095, 0.8573], ["O", 0.4553, 0.8474, 0.6924], ["O", 0.1595, 0.8298, 0.9641], ["Hf", 0.537, 0.7764, 0.8689], ["Sn", 0.0173, 0.8291, 0.9353], ["O", 0.9867, 0.0003, 0.6381], ["O", 0.6529, 0.8247, 0.6386], ["Sn", 0.6414, 0.3373, 0.921], ["O", 0.8499, 0.8484, 0.9143], ["O", 0.8402, 0.1913, 0.8154], ["Sn", 0.0531, 0.2345, 0.7202], ["O", 0.3296, 0.6611, 0.8606], ["O", 0.1265, 0.3923, 0.6891], ["O", 0.0439, 0.1562, 0.8505], ["O", 0.662, 0.3444, 0.9641], ["Hf", 0.4754, 0.1243, 0.7622], ["O", 0.1427, 0.8389, 0.6389], ["Sn", 0.6793, 0.6786, 0.9349], ["O", 0.7055, 0.597, 0.7063], ["O", 0.5039, 0.5238, 0.9631], ["O", 0.4179, 0.5334, 0.6958], ["Hf", 0.3289, 0.5003, 0.9338]]}, "structure_after_r2scan": {"lattice_angstrom": [[9.228, 5.328, 0.0], [-9.228, 5.328, 0.0], [0.0, 0.0, 45.449]], "sites_fractional": [["Si", 0.001, 0.499, 0.6039], ["Si", 0.1621, 0.8333, 0.6041], ["Si", 0.9965, 0.9989, 0.6031], ["Si", 0.1667, 0.3338, 0.602], ["Si", 0.3341, 0.6683, 0.6047], ["Si", 0.3311, 0.1674, 0.6032], ["Si", 0.4968, 0.5018, 0.6038], ["Si", 0.6655, 0.8338, 0.6037], ["Si", 0.5004, 0.0036, 0.6045], ["Si", 0.664, 0.3311, 0.6031], ["Si", 0.8291, 0.6627, 0.6047], ["Si", 0.8343, 0.1695, 0.604], ["C", 0.1658, 0.667, 0.5901], ["C", 0.3307, 0.9996, 0.5898], ["C", 0.1642, 0.1643, 0.5887], ["C", 0.3319, 0.501, 0.5887], ["C", 0.4979, 0.835, 0.5897], ["C", 0.4977, 0.3339, 0.5896], ["C", 0.664, 0.6652, 0.5895], ["C", 0.8303, 1.0, 0.5895], ["C", 0.6654, 0.1664, 0.5892], ["C", 0.8312, 0.4975, 0.5898], ["C", 0.9934, 0.8294, 0.5892], ["C", 0.9993, 0.3324, 0.5886], ["Si", 0.1673, 0.6673, 0.5484], ["Si", 0.3334, 0.0003, 0.5482], ["Si", 0.1667, 0.1664, 0.5476], ["Si", 0.3338, 0.5011, 0.5478], ["Si", 0.5, 0.8342, 0.5483], ["Si", 0.4999, 0.334, 0.548], ["Si", 0.6667, 0.6667, 0.5481], ["Si", 0.8331, 0.0005, 0.5481], ["Si", 0.667, 0.1669, 0.548], ["Si", 0.8334, 0.5, 0.5482], ["Si", 0.9989, 0.8326, 0.548], ["Si", 0.0002, 0.3336, 0.5477], ["C", 0.1667, 0.5, 0.5338], ["C", 0.3333, 0.8333, 0.5338], ["C", 0.1667, 1.0, 0.5338], ["C", 0.3333, 0.3333, 0.5338], ["C", 0.5, 0.6667, 0.5338], ["C", 0.5, 0.1667, 0.5338], ["C", 0.6667, 0.5, 0.5338], ["C", 0.8333, 0.8333, 0.5338], ["C", 0.6667, 1.0, 0.5338], ["C", 0.8333, 0.3333, 0.5338], ["C", 0.0, 0.6667, 0.5338], ["C", 0.0, 0.1667, 0.5338], ["Si", 0.1667, 0.5, 0.4922], ["Si", 0.3333, 0.8333, 0.4922], ["Si", 0.1667, 1.0, 0.4922], ["Si", 0.3333, 0.3333, 0.4922], ["Si", 0.5, 0.6667, 0.4922], ["Si", 0.5, 0.1667, 0.4922], ["Si", 0.6667, 0.5, 0.4922], ["Si", 0.8333, 0.8333, 0.4922], ["Si", 0.6667, 1.0, 0.4922], ["Si", 0.8333, 0.3333, 0.4922], ["Si", 0.0, 0.6667, 0.4922], ["Si", 0.0, 0.1667, 0.4922], ["C", 0.1667, 0.6667, 0.4783], ["C", 0.3333, 0.0, 0.4783], ["C", 0.1667, 0.1667, 0.4783], ["C", 0.3333, 0.5, 0.4783], ["C", 0.5, 0.8333, 0.4783], ["C", 0.5, 0.3333, 0.4783], ["C", 0.6667, 0.6667, 0.4783], ["C", 0.8333, 0.0, 0.4783], ["C", 0.6667, 0.1667, 0.4783], ["C", 0.8333, 0.5, 0.4783], ["C", 0.0, 0.8333, 0.4783], ["C", 0.0, 0.3333, 0.4783], ["Si", 0.1667, 0.6667, 0.4368], ["Si", 0.3333, 0.0, 0.4368], ["Si", 0.1667, 0.1667, 0.4368], ["Si", 0.3333, 0.5, 0.4368], ["Si", 0.5, 0.8333, 0.4368], ["Si", 0.5, 0.3333, 0.4368], ["Si", 0.6667, 0.6667, 0.4368], ["Si", 0.8333, 0.0, 0.4368], ["Si", 0.6667, 0.1667, 0.4368], ["Si", 0.8333, 0.5, 0.4368], ["Si", 0.0, 0.8333, 0.4368], ["Si", 0.0, 0.3333, 0.4368], ["C", 1.0, 0.5, 0.423], ["C", 0.1667, 0.8333, 0.423], ["C", 0.0, 0.0, 0.423], ["C", 0.1667, 0.3333, 0.423], ["C", 0.3333, 0.6667, 0.423], ["C", 0.3333, 0.1667, 0.423], ["C", 0.5, 0.5, 0.423], ["C", 0.6667, 0.8333, 0.423], ["C", 0.5, 1.0, 0.423], ["C", 0.6667, 0.3333, 0.423], ["C", 0.8333, 0.6667, 0.423], ["C", 0.8333, 0.1667, 0.423], ["Si", 1.0, 0.5, 0.3814], ["Si", 0.1667, 0.8333, 0.3814], ["Si", 0.0, 0.0, 0.3814], ["Si", 0.1667, 0.3333, 0.3814], ["Si", 0.3333, 0.6667, 0.3814], ["Si", 0.3333, 0.1667, 0.3814], ["Si", 0.5, 0.5, 0.3814], ["Si", 0.6667, 0.8333, 0.3814], ["Si", 0.5, 1.0, 0.3814], ["Si", 0.6667, 0.3333, 0.3814], ["Si", 0.8333, 0.6667, 0.3814], ["Si", 0.8333, 0.1667, 0.3814], ["C", 0.1667, 0.6667, 0.3675], ["C", 0.3333, 0.0, 0.3675], ["C", 0.1667, 0.1667, 0.3675], ["C", 0.3333, 0.5, 0.3675], ["C", 0.5, 0.8333, 0.3675], ["C", 0.5, 0.3333, 0.3675], ["C", 0.6667, 0.6667, 0.3675], ["C", 0.8333, 0.0, 0.3675], ["C", 0.6667, 0.1667, 0.3675], ["C", 0.8333, 0.5, 0.3675], ["C", 0.0, 0.8333, 0.3675], ["C", 0.0, 0.3333, 0.3675], ["H", 0.1667, 0.6667, 0.3439], ["H", 0.3333, 0.0, 0.3439], ["H", 0.1667, 0.1667, 0.3439], ["H", 0.3333, 0.5, 0.3439], ["H", 0.5, 0.8333, 0.3439], ["H", 0.5, 0.3333, 0.3439], ["H", 0.6667, 0.6667, 0.3439], ["H", 0.8333, 0.0, 0.3439], ["H", 0.6667, 0.1667, 0.3439], ["H", 0.8333, 0.5, 0.3439], ["H", 0.0, 0.8333, 0.3439], ["H", 0.0, 0.3333, 0.3439], ["Si", 0.003, 0.4992, 0.0], ["Si", 0.1681, 0.8328, 0.9995], ["Si", 0.0053, 0.9995, 0.999], ["Si", 0.1685, 0.3332, 0.0003], ["Si", 0.3364, 0.6687, 0.9996], ["Si", 0.3355, 0.1684, 0.9994], ["Si", 0.5026, 0.5016, 0.9996], ["Si", 0.6675, 0.833, 0.9994], ["Si", 0.5032, 0.0018, 0.9997], ["Si", 0.6675, 0.3342, 0.9991], ["Si", 0.8368, 0.6684, 0.0003], ["Si", 0.8353, 0.1672, 0.9999], ["C", 0.1695, 0.6668, 0.0136], ["C", 0.3351, 0.0005, 0.0132], ["C", 0.1675, 0.1666, 0.0139], ["C", 0.335, 0.5006, 0.0134], ["C", 0.5022, 0.8339, 0.0137], ["C", 0.5011, 0.3348, 0.0136], ["C", 0.6687, 0.6671, 0.0135], ["C", 0.8353, 0.9983, 0.0127], ["C", 0.6682, 0.1678, 0.0137], ["C", 0.8351, 0.5007, 0.0133], ["C", 0.0017, 0.8332, 0.0141], ["C", 0.0021, 0.3321, 0.0145], ["Si", 0.1676, 0.667, 0.055], ["Si", 0.3339, 0.0004, 0.0548], ["Si", 0.1667, 0.1667, 0.0551], ["Si", 0.3336, 0.5002, 0.0551], ["Si", 0.5006, 0.8337, 0.0551], ["Si", 0.5003, 0.3338, 0.055], ["Si", 0.6672, 0.6669, 0.0551], ["Si", 0.834, 0.9997, 0.0547], ["Si", 0.6671, 0.1673, 0.055], ["Si", 0.8338, 0.5003, 0.0549], ["Si", 0.0006, 0.8336, 0.0552], ["Si", 0.0006, 0.3333, 0.0554], ["C", 0.1667, 0.5, 0.0691], ["C", 0.3333, 0.8333, 0.0691], ["C", 0.1667, 1.0, 0.0691], ["C", 0.3333, 0.3333, 0.0691], ["C", 0.5, 0.6667, 0.0691], ["C", 0.5, 0.1667, 0.0691], ["C", 0.6667, 0.5, 0.0691], ["C", 0.8333, 0.8333, 0.0691], ["C", 0.6667, 1.0, 0.0691], ["C", 0.8333, 0.3333, 0.0691], ["C", 0.0, 0.6667, 0.0691], ["C", 0.0, 0.1667, 0.0691], ["Si", 0.1667, 0.5, 0.1108], ["Si", 0.3333, 0.8333, 0.1108], ["Si", 0.1667, 1.0, 0.1108], ["Si", 0.3333, 0.3333, 0.1108], ["Si", 0.5, 0.6667, 0.1108], ["Si", 0.5, 0.1667, 0.1108], ["Si", 0.6667, 0.5, 0.1108], ["Si", 0.8333, 0.8333, 0.1108], ["Si", 0.6667, 1.0, 0.1108], ["Si", 0.8333, 0.3333, 0.1108], ["Si", 0.0, 0.6667, 0.1108], ["Si", 0.0, 0.1667, 0.1108], ["C", 0.1667, 0.6667, 0.1247], ["C", 0.3333, 0.0, 0.1247], ["C", 0.1667, 0.1667, 0.1247], ["C", 0.3333, 0.5, 0.1247], ["C", 0.5, 0.8333, 0.1247], ["C", 0.5, 0.3333, 0.1247], ["C", 0.6667, 0.6667, 0.1247], ["C", 0.8333, 0.0, 0.1247], ["C", 0.6667, 0.1667, 0.1247], ["C", 0.8333, 0.5, 0.1247], ["C", 0.0, 0.8333, 0.1247], ["C", 0.0, 0.3333, 0.1247], ["Si", 0.1667, 0.6667, 0.1662], ["Si", 0.3333, 0.0, 0.1662], ["Si", 0.1667, 0.1667, 0.1662], ["Si", 0.3333, 0.5, 0.1662], ["Si", 0.5, 0.8333, 0.1662], ["Si", 0.5, 0.3333, 0.1662], ["Si", 0.6667, 0.6667, 0.1662], ["Si", 0.8333, 0.0, 0.1662], ["Si", 0.6667, 0.1667, 0.1662], ["Si", 0.8333, 0.5, 0.1662], ["Si", 0.0, 0.8333, 0.1662], ["Si", 0.0, 0.3333, 0.1662], ["C", 1.0, 0.5, 0.1799], ["C", 0.1667, 0.8333, 0.1799], ["C", 0.0, 0.0, 0.1799], ["C", 0.1667, 0.3333, 0.1799], ["C", 0.3333, 0.6667, 0.1799], ["C", 0.3333, 0.1667, 0.1799], ["C", 0.5, 0.5, 0.1799], ["C", 0.6667, 0.8333, 0.1799], ["C", 0.5, 1.0, 0.1799], ["C", 0.6667, 0.3333, 0.1799], ["C", 0.8333, 0.6667, 0.1799], ["C", 0.8333, 0.1667, 0.1799], ["Si", 1.0, 0.5, 0.2216], ["Si", 0.1667, 0.8333, 0.2216], ["Si", 0.0, 0.0, 0.2216], ["Si", 0.1667, 0.3333, 0.2216], ["Si", 0.3333, 0.6667, 0.2216], ["Si", 0.3333, 0.1667, 0.2216], ["Si", 0.5, 0.5, 0.2216], ["Si", 0.6667, 0.8333, 0.2216], ["Si", 0.5, 1.0, 0.2216], ["Si", 0.6667, 0.3333, 0.2216], ["Si", 0.8333, 0.6667, 0.2216], ["Si", 0.8333, 0.1667, 0.2216], ["C", 0.1667, 0.6667, 0.2355], ["C", 0.3333, 0.0, 0.2355], ["C", 0.1667, 0.1667, 0.2355], ["C", 0.3333, 0.5, 0.2355], ["C", 0.5, 0.8333, 0.2355], ["C", 0.5, 0.3333, 0.2355], ["C", 0.6667, 0.6667, 0.2355], ["C", 0.8333, 0.0, 0.2355], ["C", 0.6667, 0.1667, 0.2355], ["C", 0.8333, 0.5, 0.2355], ["C", 0.0, 0.8333, 0.2355], ["C", 0.0, 0.3333, 0.2355], ["H", 0.1667, 0.6667, 0.259], ["H", 0.3333, 0.0, 0.259], ["H", 0.1667, 0.1667, 0.259], ["H", 0.3333, 0.5, 0.259], ["H", 0.5, 0.8333, 0.259], ["H", 0.5, 0.3333, 0.259], ["H", 0.6667, 0.6667, 0.259], ["H", 0.8333, 0.0, 0.259], ["H", 0.6667, 0.1667, 0.259], ["H", 0.8333, 0.5, 0.259], ["H", 0.0, 0.8333, 0.259], ["H", 0.0, 0.3333, 0.259], ["O", 0.2944, 0.9619, 0.7396], ["Sn", 0.8384, 0.7968, 0.723], ["O", 0.2975, 0.9889, 0.6836], ["Sn", 0.4879, 0.1465, 0.6698], ["O", 0.2543, 0.2447, 0.7426], ["Sn", 0.3104, 0.3467, 0.6678], ["O", 0.1594, 0.484, 0.9144], ["O", 0.3485, 0.6674, 0.6402], ["O", 0.3357, 0.1203, 0.8554], ["O", 0.5743, 0.602, 0.8532], ["O", 0.5859, 0.1358, 0.7976], ["O", 0.8358, 0.4085, 0.6895], ["Sn", 0.0138, 0.3111, 0.8437], ["O", 0.7339, 0.8665, 0.7918], ["O", 0.3288, 0.1721, 0.6398], ["O", 0.3732, 0.3379, 0.8116], ["Sn", 0.6681, 0.1544, 0.8376], ["Sn", 0.1159, 0.9693, 0.666], ["O", 0.3377, 0.8171, 0.9098], ["O", 0.5026, 0.3344, 0.6856], ["O", 0.3511, 0.6708, 0.9631], ["O", 0.519, 0.9691, 0.8567], ["O", 0.0249, 0.9972, 0.963], ["O", 0.0138, 0.9004, 0.8213], ["O", 0.1663, 0.159, 0.6878], ["O", 0.7016, 0.8396, 0.6983], ["O", 0.092, 0.133, 0.7913], ["O", 0.6507, 0.9339, 0.9047], ["Hf", 0.8509, 0.0211, 0.891], ["O", 0.6473, 0.3245, 0.8488], ["O", 0.487, 0.503, 0.6403], ["O", 0.9758, 0.8054, 0.7596], ["O", 0.6562, 0.6793, 0.7483], ["O", 0.1031, 0.6685, 0.7969], ["Hf", 0.5793, 0.4482, 0.8307], ["O", 0.6505, 0.3214, 0.6396], ["O", 0.6541, 0.5082, 0.9104], ["O", 0.1755, 0.3363, 0.9634], ["O", 0.6551, 0.8211, 0.9626], ["O", 0.0666, 0.3395, 0.7547], ["Hf", 0.1529, 0.0209, 0.7545], ["O", 0.8382, 0.6829, 0.9636], ["O", 0.8136, 0.6462, 0.6404], ["O", 0.0447, 0.5032, 0.8553], ["O", 0.0054, 0.6676, 0.9101], ["O", 0.0011, 0.4922, 0.6391], ["Sn", 0.656, 0.9942, 0.7101], ["O", 0.2984, 0.0654, 0.7876], ["Sn", 0.5436, 0.7542, 0.7729], ["Sn", 0.9507, 0.7159, 0.7992], ["Sn", 0.4992, 0.852, 0.9373], ["O", 0.51, 0.9997, 0.964], ["O", 0.5738, 0.1258, 0.7086], ["Sn", 0.231, 0.6541, 0.8263], ["O", 0.834, 0.1858, 0.8699], ["O", 0.3262, 0.3335, 0.9129], ["O", 0.4993, 0.1409, 0.9073], ["Hf", 0.3591, 0.9868, 0.881], ["O", 0.4326, 0.7432, 0.809], ["O", 0.562, 0.9311, 0.7506], ["O", 0.1727, 0.4384, 0.8145], ["O", 0.006, 0.4867, 0.965], ["Hf", 0.8855, 0.9985, 0.8159], ["O", 0.4074, 0.5334, 0.7619], ["O", 0.8296, 0.3429, 0.9131], ["O", 0.843, 0.1715, 0.9646], ["O", 0.765, 0.9067, 0.8531], ["O", 0.5393, 0.3149, 0.7514], ["Sn", 0.2288, 0.3593, 0.7791], ["O", 0.0112, 0.1699, 0.9164], ["Hf", 0.508, 0.7062, 0.6686], ["O", 0.3293, 0.1752, 0.9642], ["O", 0.7497, 0.5697, 0.8063], ["Hf", 0.5195, 0.4684, 0.7308], ["Hf", 0.9691, 0.3291, 0.9366], ["O", 0.9663, 0.0144, 0.7358], ["Sn", 0.9455, 0.3325, 0.6688], ["O", 0.1683, 0.3313, 0.6373], ["Hf", 0.1498, 0.6425, 0.8903], ["Sn", 0.2208, 0.122, 0.8237], ["Sn", 0.2493, 0.8022, 0.7067], ["Hf", 0.1893, 0.1541, 0.9327], ["O", 0.8357, 0.1766, 0.6393], ["O", 0.0091, 0.8316, 0.6983], ["O", 0.1744, 0.9877, 0.9101], ["Sn", 0.7307, 0.4888, 0.6702], ["O", 0.505, 0.6702, 0.9131], ["O", 0.5052, 0.0174, 0.6401], ["O", 0.8593, 0.1591, 0.701], ["O", 0.2097, 0.7963, 0.8571], ["O", 0.4585, 0.8352, 0.6922], ["O", 0.1596, 0.8242, 0.9642], ["Hf", 0.5428, 0.76, 0.8665], ["Sn", 0.0194, 0.8211, 0.9351], ["O", 0.9897, 0.9958, 0.6384], ["O", 0.6559, 0.8223, 0.6389], ["Sn", 0.6443, 0.3279, 0.9212], ["O", 0.851, 0.8383, 0.9144], ["O", 0.8533, 0.1782, 0.815], ["Sn", 0.0572, 0.2219, 0.7203], ["O", 0.3323, 0.6409, 0.8636], ["O", 0.1281, 0.3835, 0.6901], ["O", 0.0601, 0.1487, 0.8498], ["O", 0.6619, 0.3387, 0.9642], ["Hf", 0.4883, 0.1138, 0.7609], ["O", 0.1453, 0.8341, 0.639], ["Sn", 0.6798, 0.6691, 0.9352], ["O", 0.7142, 0.5855, 0.7059], ["O", 0.5048, 0.5177, 0.9632], ["O", 0.4208, 0.5207, 0.6956], ["Hf", 0.3313, 0.4925, 0.9335]]}, "definitions": "The barrier for holes is the channel's valence edge less the insulator's, and that for electrons is the insulator's conduction edge less the channel's. By our own rule, the glass's valence edge passes over one filled level for every 20 anions, which in oxides usually puts it 0.2 to 0.7 eV under the highest, and with nitrogen can put it further. Its conduction edge passes over up to as many empty levels that are spread over fewer than ten atoms.", "run_times": ["r²SCAN and HSE06 on the channel's crystal (8 atoms): 8 s on 16 vCPUs (Intel Xeon).", "melt, quench and vibrations of the glass with PET-MAD, 6 runs (105 atoms): 1,326 to 1,436 s each on 4 vCPUs (Intel Xeon).", "r²SCAN relaxation of the glass in the DFT code, 6 runs (105 atoms): 171 to 917 s each on 16 vCPUs (AMD EPYC, Intel Xeon).", "levels of the glass in the DFT code, once with HSE06 and twice with dielectric-dependent PBE0, 6 runs (105 atoms): 366 to 795 s each on 16 vCPUs (AMD EPYC, Intel Xeon).", "melt and quench of the insulator on the channel with PET-MAD, 10 runs (279 atoms): 666 to 2,263 s each on 16 vCPUs (AMD EPYC, Intel Xeon).", "r²SCAN relaxation of the stack in the DFT code, 10 runs (375 atoms): 201 to 665 s each on 16 vCPUs (AMD EPYC, Intel Xeon)."]}